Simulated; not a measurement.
{"formula": "LaCu6Ge2", "space_group": "P4/mmm", "property": "electric field gradients and quadrupole couplings", "method": {"name": "r²SCAN", "program": "dft", "known_error": "In our tests on 74 crystals, 83 quadrupole couplings of various elements lay typically 10% from the measured ones, and within 25% four times in five, though small ones can be far off."}, "notes": ["The gradients are for atoms at rest. Vzz is the tensor's principal value of largest size. A coupling is the size of eQVzz/h, for the isotope's tabulated quadrupole moment Q (Stone, IAEA, INDC(NDS)-0833, 2021). A site's number counts its element's sites in the structure's order."], "caution": "Some of these results are doubtful; see the notes after them.", "values": {"sites": {"La": {"Vzz_1e21_V_per_m2": 2.31, "asymmetry": 0.0, "isotope": "139La", "quadrupole_coupling_size_MHz": 11.5, "highest_NQR_line_MHz": 2.46}, "Cu1": {"Vzz_1e21_V_per_m2": 2.01, "asymmetry": 0.0, "Vzz_axis": "along c", "isotope": "63Cu", "quadrupole_coupling_size_MHz": 10.7, "highest_NQR_line_MHz": 5.35}, "Cu2": {"Vzz_1e21_V_per_m2": 2.35, "asymmetry": 0.0, "Vzz_axis": "along c (towards a neighbouring Ge)", "isotope": "63Cu", "quadrupole_coupling_size_MHz": 12.5, "highest_NQR_line_MHz": 6.26}, "Cu3": {"Vzz_1e21_V_per_m2": 1.78, "asymmetry": 0.23, "Vzz_axis": "at right angles to c", "isotope": "63Cu", "quadrupole_coupling_size_MHz": 9.44, "highest_NQR_line_MHz": 4.76}, "Ge": {"Vzz_1e21_V_per_m2": 9.58, "asymmetry": 0.0, "isotope": "73Ge", "quadrupole_coupling_size_MHz": 45.4, "highest_NQR_line_MHz": 7.57}}}, "structure": {"cell": {"a": 4.175, "c": 7.874}, "sites": [["La", "1a", 0, 0, 0], ["Cu", "1b", 0, 0, 0.5], ["Cu", "1d", 0.5, 0.5, 0.5], ["Cu", "4i", 0, 0.5, 0.3265], ["Ge", "2h", 0.5, 0.5, 0.1651]], "relaxed_in": "r²SCAN", "starting_structure": "a calculated one from the Alexandria database"}, "ground_state": {"method": "r²SCAN", "program": "dft", "energy_above_hull_meV_per_atom": 69, "magnetic_order": "none"}, "notes_on_the_results": {"notes": ["By Löwdin's projections, Cu1's d orbitals hold 9.82 electrons, and dxy + dx²−y² − (dxz + dyz)/2 − dz² is −0.01, with z along the axis of Vzz; Cu2's d orbitals hold 9.77 electrons, and dxy + dx²−y² − (dxz + dyz)/2 − dz² is +0.03, with z along the axis of Vzz; Cu3's d orbitals hold 9.75 electrons, and dxy + dx²−y² − (dxz + dyz)/2 − dz² is −0.04, with z along the axis of Vzz. These counts move charge from anions to cations, so they compare only between sites with like neighbours, and to about 0.03 electron. A positive imbalance makes Vzz more positive, but uneven p orbitals, which aren't counted, often outweigh it.", "At La and Ge, a coarser mesh of k-points may change the gradient by up to a quarter, or by 0.04 × 10²¹ V/m² where it is small."]}, "run_times": {"this_property": ["r²SCAN single point with electric field gradients (9 atoms, 2,744 k-points): 28 s on 16 vCPUs (AMD EPYC).", "r²SCAN single point with electric field gradients (9 atoms, 1,352 k-points): 46 s on 4 vCPUs (AMD EPYC).", "r²SCAN single point (9 atoms, 648 k-points): 29 s on 4 vCPUs (AMD EPYC).", "Together these used 12 vCPU-minutes."]}}